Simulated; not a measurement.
{"material": "amorphous SiO₂/largely crystalline HfO₂ with an oxide layer of 75% Nb and 25% Mg", "family": "dipole layers between amorphous silica and largely crystalline hafnia", "design": {"dopant": "Mg", "codopant": "Nb", "share": 75}, "added_cations_1e14_per_cm2": {"Mg": 1.81, "Nb": 5.44}, "method": "Learned potentials made this structure. NEP89 quenched the two films, and PET-MAD relaxed them, and then, with every mass set to 25 u, melted the middle of the stack at 5000 K, held it at 3200 K for 4.5 ps, cooled it to 1400 K in 9 ps and then to 100 K, and relaxed it. r²SCAN at 500 eV (PAW, Γ point, dipole correction) then relaxed it for up to 12 steps, towards 0.12 eV/Å. Atoms tagged 0 stayed where the potentials put them, and those tagged 2 moved as one body. The undoped stacks' and crystalline oxides' values were calculated beforehand in the DFT code, with the same PAW files. A threshold shift is the vacuum step of a blank, which is the same stack with a layer of HfO₂, less this stack's.", "check_against_measurements": "This method missed its check: for six elements, differences between mean shifts were 0.32 V off, where 0.25 was allowed and predicting no change gives 0.44. That supports a large change's direction, and not its size. The other quantities are unchecked. No measured shift was compared for Nb.", "limits": "There is no silicon channel, gate metal or fixed charge, and the layer was put at the interface by hand. The potentials have no explicit long-range electrostatics. PET-MAD's energies favour large dipoles more than r²SCAN's do, so it probably exaggerates differences between layers. The slab's free faces can set its gap. The melt's height is fixed by an assumed volume for each oxide, which the added thickness mostly repeats.", "note": "This is one small glass. Its step scatters from glass to glass by 0.6 to 1.2 V, depending on the layer, so only the mean of many is a prediction. A state's shares are as the DFT code divides it among the atoms, and another division would give other shares.", "zero_of_the_shifts": "The blank only adds HfO₂ to HfO₂, which should shift nothing, yet its vacuum step lies 0.26 ± 0.05 V from that of the stack with no layer, for an unknown cause. So the zero of these shifts is unsure by about that much, and those from the blank were mostly more negative than the measured ones. This layer's mean shift is negative from the blank and positive from the stack with no layer, so the calculation doesn't show which way it moves a threshold.", "threshold_shift_of_all_cells_V": {"mean": -0.23, "standard_error": 0.07, "cells": 128, "mean_from_the_stack_with_no_layer": 0.035}, "r2SCAN": {"vacuum_step_hafnia_less_silica_eV": 0.702, "slab_gap_eV": 2.58, "highest_filled_state_shares": {"Si": 0.0, "O": 0.95, "Hf": 0.05, "Nb": 0.0, "Mg": 0.0}, "lowest_empty_state_shares": {"Si": 0.03, "O": 0.34, "Hf": 0.0, "Nb": 0.63, "Mg": 0.0}, "threshold_shift_V": -2.228, "largest_force_left_eV_per_angstrom": 0.09, "dopants": {"Mg": {"effective_coordination_number": 3.84, "oxygen_bond_angstrom": 2.002, "share_of_its_oxygens_on_Si": 0.56, "share_of_its_oxygens_on_Hf": 0.22}, "Nb": {"effective_coordination_number": 3.99, "oxygen_bond_angstrom": 1.871, "share_of_its_oxygens_on_Si": 0.28, "share_of_its_oxygens_on_Hf": 0.56}}, "Si_O_Si_bridges": 43, "oxygens_on_one_Si": 10, "O_O_bonds": 0}, "structure_from_the_learned_potentials": {"cell_angstrom": [10.5, 10.5, 30.0], "elements": "Si Si O O Si O Si O Si Si O O O O O O Si O O Si O O Si O O O O O Si O O O O Si O O Si Si O O Si O Si Si O O Si Si O O O O O O Si O O O O O O O Si O O Si O Si Si O O Si O O O Hf Hf O Hf Hf O Hf Hf O O O O O O Hf O O O O O O O O O Hf Hf O O O Hf Hf O O O Hf O O O O Hf O Hf O O Hf Hf O Hf Hf Hf Hf O O O O O Hf O Hf O O O O O Hf O O O Hf O O O Nb O Mg O Nb Nb Mg O O O O O O Nb O Nb O O O O Nb O", "tags": "1010111100011110001000011011000000011001111000111010100111000110000100011122122211121221221112212221211211121222212111221211212111222211212111221111111111111111111111111", "positions_angstrom": [[0.432, 7.856, 14.629], [3.743, 7.962, 6.46], [8.072, 9.608, 12.731], [6.683, 7.696, 8.355], [8.953, 8.321, 12.322], [1.278, 7.794, 9.914], [4.096, 0.242, 12.531], [2.683, 5.611, 9.444], [7.82, 4.75, 7.513], [2.595, 2.684, 7.789], [5.491, 1.182, 6.626], [3.226, 3.158, 15.616], [3.141, 6.406, 12.238], [1.362, 2.726, 13.658], [4.303, 0.903, 11.004], [7.615, 5.301, 9.031], [2.109, 6.927, 8.769], [10.08, 1.79, 8.626], [6.215, 6.68, 10.798], [6.416, 6.373, 9.239], [4.412, 10.348, 8.588], [3.906, 3.559, 8.108], [4.159, 0.345, 7.052], [6.394, 9.953, 10.585], [3.29, 9.362, 12.442], [9.396, 4.462, 7.349], [3.635, 4.008, 13.243], [4.202, 0.838, 16.419], [6.806, 7.455, 6.743], [1.114, 6.364, 7.637], [6.284, 1.548, 9.123], [2.072, 2.208, 9.225], [2.573, 7.153, 5.608], [4.028, 4.717, 9.229], [5.128, 5.672, 8.576], [0.496, 1.857, 11.218], [10.452, 8.786, 9.621], [6.64, 1.864, 7.557], [7.368, 5.939, 6.487], [1.612, 4.29, 11.589], [0.709, 3.117, 12.246], [10.382, 8.2, 13.087], [6.905, 10.488, 12.04], [9.496, 8.738, 6.815], [3.752, 9.564, 6.16], [1.523, 3.654, 7.116], [2.957, 2.788, 14.095], [0.735, 1.391, 9.693], [4.225, 4.295, 10.776], [0.493, 5.216, 5.42], [5.635, 6.822, 13.383], [6.892, 3.44, 7.28], [9.666, 3.597, 12.527], [9.544, 8.254, 8.376], [1.056, 6.641, 6.045], [8.141, 6.958, 12.528], [9.425, 8.586, 10.814], [0.674, 10.244, 9.639], [3.296, 7.754, 8.024], [2.926, 1.389, 6.899], [8.011, 1.134, 7.16], [7.487, 1.521, 11.796], [3.149, 4.817, 11.935], [10.473, 7.84, 5.863], [5.292, 7.533, 6.127], [9.605, 1.288, 7.132], [10.063, 10.273, 6.75], [5.31, 0.434, 9.816], [0.107, 3.94, 6.412], [7.954, 8.522, 6.273], [10.096, 2.412, 6.023], [6.674, 6.29, 12.304], [2.894, 0.628, 18.787], [5.888, 9.103, 20.966], [1.885, 4.016, 22.763], [8.604, 0.515, 24.145], [3.326, 6.459, 17.752], [4.603, 7.521, 22.57], [3.358, 0.517, 24.155], [6.018, 2.267, 23.044], [0.792, 5.663, 20.945], [10.222, 7.278, 20.206], [10.375, 2.168, 17.484], [9.855, 4.019, 22.559], [7.98, 5.586, 16.896], [9.854, 0.518, 22.563], [4.654, 2.27, 24.521], [5.38, 7.874, 18.672], [4.603, 0.521, 22.567], [0.771, 5.767, 23.045], [9.052, 2.2, 19.15], [5.053, 5.269, 17.558], [0.32, 8.225, 18.351], [9.852, 7.518, 22.56], [1.884, 7.519, 22.765], [5.705, 0.144, 18.736], [9.902, 2.27, 24.519], [7.462, 9.268, 24.569], [7.461, 5.763, 24.574], [4.224, 0.869, 20.326], [6.018, 9.267, 23.047], [8.343, 7.652, 20.149], [3.158, 8.604, 17.431], [2.211, 2.267, 24.58], [4.448, 7.671, 20.522], [7.064, 8.879, 19.33], [0.233, 0.201, 18.61], [2.212, 9.268, 24.579], [0.486, 9.277, 20.776], [3.356, 7.517, 24.156], [7.133, 0.517, 22.753], [4.604, 4.025, 22.569], [1.883, 0.517, 22.766], [3.359, 9.515, 20.618], [0.771, 2.267, 23.048], [3.259, 2.627, 20.836], [3.022, 2.228, 17.376], [5.447, 5.875, 20.896], [9.903, 9.263, 24.519], [8.607, 7.514, 24.146], [6.994, 1.834, 19.115], [7.46, 2.265, 24.568], [9.888, 0.688, 20.431], [2.025, 9.314, 19.071], [0.77, 9.266, 23.048], [1.673, 3.886, 20.324], [7.134, 4.017, 22.754], [9.886, 5.79, 18.772], [8.002, 0.124, 19.94], [8.288, 8.731, 17.587], [7.13, 7.515, 22.761], [3.356, 4.017, 24.156], [9.902, 5.764, 24.516], [8.606, 4.014, 24.144], [0.604, 2.211, 20.948], [2.675, 7.356, 19.543], [4.653, 5.768, 24.531], [5.659, 0.03, 13.048], [2.21, 5.768, 24.576], [4.854, 3.997, 20.319], [3.256, 4.899, 19.461], [6.969, 2.625, 17.139], [4.655, 9.27, 24.525], [6.016, 5.765, 23.052], [3.818, 6.361, 15.661], [1.955, 7.657, 14.18], [10.13, 6.656, 15.312], [7.878, 3.096, 12.748], [6.499, 9.993, 16.193], [1.971, 8.0, 12.105], [6.868, 4.033, 19.376], [6.703, 4.496, 17.566], [10.178, 5.598, 16.983], [7.339, 1.196, 15.825], [6.892, 4.666, 12.415], [5.939, 2.114, 20.884], [7.59, 2.516, 14.381], [9.079, 0.749, 16.646], [0.171, 9.15, 15.552], [3.523, 1.375, 13.523], [3.952, 7.374, 14.218], [10.004, 3.842, 16.47], [4.854, 9.762, 16.894], [1.419, 3.157, 18.486], [1.567, 5.823, 17.136], [4.436, 8.871, 15.095], [4.719, 2.572, 18.718], [9.828, 9.545, 17.203], [1.392, 1.384, 16.584]]}, "structure_after_r2SCAN": {"cell_angstrom": [10.5, 10.5, 30.0], "elements": "Si Si O O Si O Si O Si Si O O O O O O Si O O Si O O Si O O O O O Si O O O O Si O O Si Si O O Si O Si Si O O Si Si O O O O O O Si O O O O O O O Si O O Si O Si Si O O Si O O O Hf Hf O Hf Hf O Hf Hf O O O O O O Hf O O O O O O O O O Hf Hf O O O Hf Hf O O O Hf O O O O Hf O Hf O O Hf Hf O Hf Hf Hf Hf O O O O O Hf O Hf O O O O O Hf O O O Hf O O O Nb O Mg O Nb Nb Mg O O O O O O Nb O Nb O O O O Nb O", "tags": "1010111100011110001000011011000000011001111000111010100111000110000100011122122211121221221112212221211211121222212111221211212111222211212111221111111111111111111111111", "positions_angstrom": [[0.516, 7.566, 14.63], [3.743, 7.962, 6.46], [8.077, 9.449, 12.733], [6.683, 7.696, 8.355], [9.01, 8.192, 12.329], [1.289, 7.78, 9.905], [4.128, 0.135, 12.511], [2.686, 5.61, 9.436], [7.82, 4.75, 7.513], [2.595, 2.684, 7.789], [5.491, 1.182, 6.626], [3.291, 2.973, 15.646], [3.23, 6.265, 12.231], [1.404, 2.59, 13.683], [4.355, 0.872, 11.015], [7.615, 5.301, 9.031], [2.109, 6.927, 8.769], [10.08, 1.79, 8.626], [6.215, 6.612, 10.806], [6.416, 6.373, 9.239], [4.412, 10.348, 8.588], [3.906, 3.559, 8.108], [4.159, 0.345, 7.052], [6.431, 9.902, 10.537], [3.316, 9.279, 12.324], [9.396, 4.462, 7.349], [3.678, 3.84, 13.243], [4.504, 0.713, 16.304], [6.806, 7.455, 6.743], [1.114, 6.364, 7.637], [6.284, 1.548, 9.123], [2.072, 2.208, 9.225], [2.573, 7.153, 5.608], [4.028, 4.717, 9.229], [5.128, 5.672, 8.576], [0.521, 1.778, 11.223], [10.474, 8.777, 9.622], [6.64, 1.864, 7.557], [7.368, 5.939, 6.487], [1.641, 4.185, 11.621], [0.741, 3.013, 12.29], [10.411, 8.009, 13.122], [6.949, 10.372, 12.022], [9.496, 8.738, 6.815], [3.752, 9.564, 6.16], [1.523, 3.654, 7.116], [2.999, 2.63, 14.127], [0.745, 1.371, 9.687], [4.226, 4.21, 10.743], [0.493, 5.216, 5.42], [5.754, 6.701, 13.394], [6.892, 3.44, 7.28], [9.695, 3.47, 12.575], [9.544, 8.254, 8.376], [1.056, 6.641, 6.045], [8.226, 6.804, 12.415], [9.497, 8.582, 10.847], [0.694, 10.229, 9.573], [3.296, 7.754, 8.024], [2.926, 1.389, 6.899], [8.011, 1.134, 7.16], [7.57, 1.392, 11.804], [3.19, 4.678, 11.959], [10.473, 7.84, 5.863], [5.292, 7.533, 6.127], [9.605, 1.288, 7.132], [10.063, 10.273, 6.75], [5.337, 0.409, 9.819], [0.107, 3.94, 6.412], [7.954, 8.522, 6.273], [10.096, 2.412, 6.023], [6.738, 6.155, 12.283], [3.237, 0.175, 18.63], [6.054, 8.675, 20.947], [2.087, 3.565, 22.76], [8.807, 0.064, 24.142], [3.572, 6.07, 17.751], [4.805, 7.07, 22.566], [3.56, 0.066, 24.151], [6.221, 1.816, 23.041], [0.998, 5.226, 20.934], [10.424, 6.854, 20.213], [10.585, 1.768, 17.49], [10.058, 3.569, 22.555], [8.193, 5.132, 16.87], [10.056, 0.067, 22.559], [4.856, 1.82, 24.518], [5.559, 7.313, 18.744], [4.806, 0.07, 22.563], [0.974, 5.316, 23.041], [9.269, 1.796, 19.189], [5.231, 4.826, 17.454], [0.483, 7.838, 18.338], [10.055, 7.068, 22.556], [2.086, 7.068, 22.761], [5.91, -0.273, 18.706], [10.104, 1.819, 24.516], [7.664, 8.817, 24.565], [7.663, 5.312, 24.57], [4.454, 0.43, 20.314], [6.221, 8.816, 23.043], [8.547, 7.248, 20.125], [3.423, 8.253, 17.427], [2.413, 1.817, 24.577], [4.606, 7.223, 20.544], [7.216, 8.41, 19.31], [0.47, -0.183, 18.605], [2.414, 8.817, 24.576], [0.682, 8.844, 20.762], [3.558, 7.067, 24.153], [7.336, 0.066, 22.75], [4.806, 3.574, 22.566], [2.086, 0.067, 22.763], [3.529, 9.119, 20.584], [0.973, 1.816, 23.045], [3.479, 2.168, 20.8], [3.227, 1.926, 17.372], [5.64, 5.438, 20.912], [10.105, 8.813, 24.516], [8.81, 7.063, 24.142], [7.24, 1.42, 19.105], [7.662, 1.814, 24.564], [10.092, 0.239, 20.44], [2.235, 8.928, 19.031], [0.972, 8.816, 23.044], [1.883, 3.449, 20.351], [7.336, 3.567, 22.751], [10.09, 5.389, 18.746], [8.232, -0.342, 19.853], [8.408, 8.292, 17.537], [7.332, 7.064, 22.758], [3.558, 3.566, 24.152], [10.105, 5.314, 24.513], [8.809, 3.564, 24.14], [0.825, 1.754, 20.936], [2.836, 6.964, 19.504], [4.856, 5.317, 24.527], [5.692, -0.093, 13.012], [2.413, 5.317, 24.572], [5.076, 3.573, 20.319], [3.468, 4.486, 19.474], [7.204, 2.204, 17.151], [4.858, 8.819, 24.522], [6.219, 5.314, 23.049], [3.993, 6.123, 15.651], [2.037, 7.438, 14.141], [10.304, 6.296, 15.276], [7.911, 2.951, 12.809], [6.585, 9.588, 16.174], [2.053, 7.865, 12.134], [7.062, 3.637, 19.362], [6.896, 4.072, 17.547], [10.404, 5.214, 16.965], [7.486, 0.804, 15.815], [6.934, 4.526, 12.4], [6.165, 1.663, 20.861], [7.652, 2.285, 14.412], [9.227, 0.37, 16.685], [0.273, 8.834, 15.585], [3.543, 1.22, 13.535], [4.047, 7.173, 14.241], [10.261, 3.455, 16.46], [4.932, 9.585, 16.888], [1.611, 2.753, 18.508], [1.786, 5.482, 17.124], [4.426, 8.723, 15.04], [4.946, 2.199, 18.69], [9.946, 9.144, 17.257], [1.617, 1.042, 16.566]]}, "run_times": ["melt and quench of 2 cells with the learned potential PET-MAD, 64 runs (169 atoms): 3,470 to 7,090 s each on 4 vCPUs (AMD EPYC, Intel Xeon).", "r²SCAN relaxation, 128 runs (169 atoms): 114 to 1,054 s each on 16 vCPUs (AMD EPYC, Intel Xeon).", "HSE06 single point, 4 runs (169 atoms): 475 to 845 s each on 16 vCPUs (AMD EPYC, Intel Xeon)."]}